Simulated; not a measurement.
{"formula": "SmZnPO", "space_group": "R-3m", "property": "band gap under pressure", "method": {"name": "r²SCAN, from cells of slightly less and more volume with the shape and atoms relaxed, at 0 K", "program": "our DFT code", "known_error": "In our tests of r²SCAN on nine mostly stiff crystals without moments, the gap's dE/d ln V was on average 1.0 eV from the measured one and its dE/dP 7 meV per GPa, though a soft crystal's error per GPa can be many times that; none of those tests used our PAW files with 4f in the core."}, "notes": ["With 4f held in the core, the band edges are those of the other electrons, and the real crystal may have a 4f level between them.", "The remaining notes are on the crystal's structure and ground state.", "Sm is calculated as trivalent, with its 4f electrons held in the core, so their moment and levels are left out. Its PAW file is pslibrary's, regenerated with an added f projector that was set by agreement with VASP.", "Sm's empty 4f level may really lie below the conduction band, and narrow the gap.", "The gap in r²SCAN is typically 20 to 30% too narrow, by our tests."], "caution": "The crystal's structure or ground state is in some doubt; see the notes after the results.", "values": {"gap_slope_with_pressure_meV_per_GPa": 13.4, "gap_slope_with_log_volume_eV": -1.43, "least_direct_gap_slope_with_log_volume_eV": -1.92, "hydrostatic_bulk_modulus_GPa": 107}, "structure": {"cell": {"a": 3.936, "c": 30.774}, "sites": [["Sm", "6c", 0, 0, 0.1192], ["Zn", "6c", 0, 0, 0.3038], ["P", "6c", 0, 0, 0.3863], ["O", "6c", 0, 0, 0.1947]], "relaxed_in": "r²SCAN", "starting_structure": "a calculated one from the Materials Project"}, "ground_state": {"method": "r²SCAN", "program": "our DFT code", "energy_above_hull_meV_per_atom": 0, "band_gap_eV": 1.5, "magnetic_order_without_4f_moments": "none"}, "notes_on_the_results": {"notes": ["With 2% less and more volume (steps of 0.02 in ln V), and the shape and atoms relaxed, the pressure changes by +2.24 and −2.04 GPa, which is a bulk modulus of 107 GPa. Each 1% of volume changes a by 0.31% and c by 0.38%.", "The r²SCAN gap changes by +27 meV when squeezed and by −30 meV when stretched, so dE/d ln V is −1.43 eV and dE/dP is 13.4 meV per GPa.", "The least direct gap changes by +38 meV when squeezed and by −39 meV when stretched, so its dE/d ln V is −1.92 eV and its dE/dP is 17.9 meV per GPa.", "The remaining notes are on the crystal's structure and ground state.", "Learned potentials relaxed some other structures of this formula and put them higher, and DFT didn't calculate them, so one may still be lower."]}, "run_times": {"this_property": ["Our DFT code, r²SCAN relaxation in a fixed cell, 5 runs (8 atoms, 392 k-points): from 9 s (3 steps) to 14 s (4 steps) on 16 vCPUs (AMD EPYC), summing to 55 s.", "Our DFT code, r²SCAN single point with band energies, 3 runs (8 atoms, 100 k-points, bands at 41 k-points): 11 to 12 s each on 4 vCPUs (AMD EPYC), summing to 34 s.", "Together these used 17 vCPU-minutes."]}}